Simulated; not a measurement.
{"formula": "BaCa5Zn4", "space_group": "P4/mmm", "property": "optical response and colour of a metal", "method": {"name": "r²SCAN", "program": "dft", "known_error": "In our tests on 21 metals, its reflectance near 633 nm missed the measured one by 4 percentage points in the median, but by 19 to 28 in copper, TiN and AuAl₂, and in an earlier test by 38 in VN."}, "notes": ["The spectrum is that of independent particles, without local fields or spin–orbit coupling. The free electrons' damping isn't calculated, but taken as 0.1 eV. The transitions between bands are smeared by 0.1 eV, and their lifetimes, which would smooth peaks and dips, are left out.", "A reflectance is a flat surface's at normal incidence, and the colour is that of its mirror reflection in daylight. They and ε are means over polarisations. The film is free-standing and has that mean ε, and the sunlight is AM1.5G. The sphere is far smaller than the wavelength, and a value for a range is a mean over photon energy. The dip is the lowest clear local minimum from 390 to 750 nm, and its place is only rough.", "The lowest plasmon is taken as the first energy at which ε₁ rises through zero with an ε₂ under 2, or under 5 if that zero is sharp. The strongest peak of energy loss can lie far higher. Over 8 eV ε₁ often grazes zero, so the plasmon can be many eV wide, and another zero could have counted. Its energy hasn't been tested against measurement."], "structure": {"cell": {"a": 3.715, "c": 21.235}, "sites": [["Ba", "1a", 0, 0, 0], ["Ca", "1d", 0.5, 0.5, 0.5], ["Ca", "2h", 0.5, 0.5, 0.162], ["Ca", "2h", 0.5, 0.5, 0.3306], ["Zn", "2g", 0, 0, 0.2448], ["Zn", "2g", 0, 0, 0.416]], "relaxed_in": "r²SCAN", "starting_structure": "a calculated one from the Alexandria database"}, "values": {"unscreened_plasma_energy_of_free_electrons_eV": 4.27, "least_unscreened_plasma_energy_over_polarisations_eV": 3.11, "polarisation_of_plasmon_and_onset": "across c", "lowest_plasmon_eV": 9.34, "interband_onset_eV": null, "reflectance_percent": {"450 nm": 55, "550 nm": 61, "633 nm": 57, "650 nm": 60}, "permittivity_at_633_nm": {"ε1": -5.3, "ε2": 8.5}, "dip_in_reflectance": {"wavelength_nm": 620, "reflectance_percent": 56}, "interband_ε2": {"0.5 eV": 72, "0.75 eV": 30, "1 eV": 18, "1.25 eV": 13, "1.5 eV": 11, "2 eV": 8.9, "3 eV": 4.7, "5 eV": 3.1}, "plasmonic_quality_−ε1/ε2_at_633_nm": 0.63, "colour_CIELAB": {"L*": 82, "a*": -4, "b*": 4, "C*": 5}, "sunlight_absorbed_by_an_opaque_piece_percent": 32, "daylight_through_a_10_nm_film_percent": 42, "width_of_hyperbolic_range_eV": 0.0, "absorption_of_a_small_sphere_in_water_um2_per_um3": {"400 to 700 nm": 39, "700 to 1350 nm": 6.6}, "mean_interband_ε2_from_800_to_2500_nm": 24}, "ground_state": {"method": "r²SCAN", "program": "dft", "energy_above_hull_meV_per_atom": 32, "magnetic_order": "none"}, "notes_on_the_results": {"notes": ["The free electrons' plasma energy is 4.27 eV (4.7 across c and 3.1 along c). The plasmon is given for light polarised across c, where the crystal conducts best. With the transitions between bands, the lowest plasmon lies at 9.34 eV, where that polarisation's ε₁ rises through zero and ε₂, with the free electrons' part, is 0.54.", "Up to 8 eV, the mean ε₂ of the transitions between bands has local peaks of 4.6 at 4.2 eV and 2.1 at 7.4 eV. For light polarised across c, the ε₂ of the transitions between bands is already over 1 at 0.3 eV, the lowest energy that is looked at, so no onset is given. A clear window, in which it stays under 1 just above the plasmon, is looked for only where the plasmon lies under 5 eV.", "At 633 nm, depending on the polarisation, it reflects 56% across c and 58% along c, a contrast of 3 points by the unrounded values.", "Between 0.5 and 5 eV, a small sphere of it in water absorbs with its most prominent peak at 3.52 eV, where its cross-section for each volume is 90 μm² per μm³ and ε is −2.2 + 3.5i for the polarisation that absorbs most. By 5 eV that cross-section has risen further, to 141. The sphere's plasmon needs ε₁ near −3.5 and a small ε₂."]}, "run_times": {"this_property": ["r²SCAN single point with independent-particle optics (10 atoms, 196 k-points, 168 bands, k·p interpolation between the k-points): 2.2 min on 4 vCPUs (AMD EPYC)."]}}